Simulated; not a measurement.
{"formula": "YFeCoB2", "space_group": "I-4m2", "property": "surface energy and work function", "of": {"face": "(1 0 3)", "terminations": ["Fe, with YB2 at 0.59 Å beneath it as cut", "Co, with YB2 at 0.59 Å beneath it as cut"]}, "method": {"name": "r²SCAN on a slab", "program": "dft", "known_error": "In our r²SCAN tests, work functions were 0.2 eV too low on average and up to 0.7 (37 faces of 16 crystals), and five elements' mean surface energies within 21% of measurement; compounds' are untested."}, "notes": ["The slab has no spin, so any moment that Fe or Co would take up at the face is left out.", "The surface stress is rough: in our test on one face of a metal, it went from 0.8 to 1.9 N/m with the mesh and the thickness.", "The slab's two sides differ, so its energy and stress are their means, and any pair of numbers is in the order of the terminations.", "The slab is bare and stoichiometric. A learned potential (PET-OMat) chose its cut and starting positions, from which r²SCAN relaxed it, with its middle held. A reconstruction may have been missed, and no other thickness was tried.", "The remaining notes are on the crystal's structure and ground state.", "r²SCAN puts the magnetic metals Cr, Fe and Co too low in energy beside many of their compounds, so one that has been made can seem unstable, most of all where that element is among its competing phases."], "caution": "Some of these results are doubtful; see the notes after them.", "structure": {"cell": {"a": 3.597, "c": 9.277}, "sites": [["Y", "2a", 0, 0, 0], ["Fe", "2c", 0, 0.5, 0.25], ["Co", "2d", 0, 0.5, 0.75], ["B", "4e", 0, 0, 0.3363]], "relaxed_in": "r²SCAN", "starting_structure": "a calculated one from the Open Quantum Materials Database", "slab": {"atoms": 30, "thickness_A": 14.1, "surface_cell": {"a": 3.6, "b": 7.34, "gamma": 104.2}}}, "values": {"mean_surface_energy_J_per_m2": 2.25, "work_function_eV": [4.01, 3.99], "mean_tensile_surface_stress_averaged_over_directions_N_per_m": 2.0, "outer_atoms_move_out_from_slab_middle_A": [{"Fe": -0.14}, {"Co": -0.15}]}, "ground_state": {"method": "r²SCAN", "program": "dft", "energy_above_hull_meV_per_atom": 49, "magnetic_order": "none"}, "notes_on_the_results": {"notes": ["Those differ slightly, which adds to the error of any difference between the runs, and can by itself fail a check.", "The cut breaks 15.6 Y–B (2.96 Å), 11.7 Y–Co (2.93 Å), 11.7 Y–Fe (2.93 Å), 7.8 Fe–Co (2.54 Å), 3.9 Co–B (1.97 Å), 3.9 Fe–B (1.97 Å) and 3.9 Y–Y (3.60 Å) bonds per nm², besides 7.8 Y–B (3.12 Å) contacts, for the two new faces together."]}, "run_times": {"this_property": ["The learned potential PET-OMat, first guess at the structure, which DFT may not use (5 atoms): 10 s on 4 vCPUs (AMD EPYC).", "The learned potential PET-OMat, screening and relaxations of candidate slabs, 3 runs (at most 112 atoms): from 31 s (1 face) to 3.3 min (12 faces) on 16 vCPUs, summing to 4.4 min.", "r²SCAN relaxation in a fixed cell, 4 runs (cell with vacuum): from 14 s (15 atoms, 121 k-points, 5 steps) to 80 s (30 atoms, 55 k-points, 5 steps) on 16 vCPUs, summing to 2.9 min.", "r²SCAN single point, 4 runs: from 19 s (15 atoms, 256 k-points, cell with vacuum) to 1.9 min (30 atoms, 128 k-points, cell with vacuum) on 16 vCPUs, summing to 3.9 min.", "r²SCAN single point, 3 runs (5 atoms): from 76 s to 2.3 min (both of those: 3,584 k-points) on 4 vCPUs (Intel Xeon), summing to 5.3 min.", "r²SCAN single point (30 atoms, 121 k-points, cell with vacuum): 2.1 min on 16 vCPUs (Intel Xeon).", "Together these used 3.9 vCPU-hours.", "These runs were for 4 cuts of its faces together."]}}